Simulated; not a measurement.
{"formula": "BaRhBiSb", "space_group": "P4/nmm", "property": "magnetic ground state among collinear orders", "method": {"name": "r²SCAN+rVV10", "program": "dft", "known_error": "On metals with no moment on V to Ni or in an f shell in our tests, it told rightly whether a magnet has a net moment or is an antiferromagnet in 4 of 7, gave moments to 7 of 18 that have no magnetic order, and made weak magnets' moments several times too large. Its competing phases and elements may have used any of our builds. Put on one zero, their energies agreed within 0.13 meV per atom in nine of ten, but about one magnetic run in fifty ended in another state."}, "notes": ["The moments are spins alone, and a site's is that within a sphere whose radius is about 0.4 of its atom's shortest bond.", "The values with spin–orbit coupling rest on a further run, with no atom moved and the spins started along c. All the others leave it out."], "caution": "Some of these results are doubtful; see the notes after them.", "structure": {"origin_choice": 2, "cell": {"a": 4.519, "c": 11.642}, "sites": [["Ba", "2c", 0.25, 0.25, 0.2527], ["Rh", "2a", 0.75, 0.25, 0], ["Bi", "2b", 0.75, 0.25, 0.5], ["Sb", "2c", 0.25, 0.25, 0.8866]], "relaxed_in": "r²SCAN+rVV10", "starting_structure": "a calculated one from the Alexandria database"}, "values": {"magnetic_order": "ferromagnetic", "kind_of_order_is_decided_in_this_method": false, "net_moment_μB_per_formula_unit": 0.31, "magnetisation_T": 0.031, "site_moments_μB": {"Rh": 0.27}, "spin_polarisation_at_fermi_level_percent": -8, "with_spin_orbit": {"sizes_of_spin_moments_μB": {"Rh": 0.33}, "net_spin_moment_μB_per_formula_unit": 0.42}, "without_it_on_the_same_k_points": {"sizes_of_spin_moments_μB": {"Rh": 0.31}, "net_spin_moment_μB_per_formula_unit": 0.4}, "list_of_orders": [{"order": "parallel spins", "energy_meV_per_magnetic_atom": 0}, {"order": "spins opposed in all of the Rh–Rh pairs at 11.64 Å (0.2 μB on Rh)", "energy_meV_per_magnetic_atom": 0.0}, {"order": "no moments", "energy_meV_per_magnetic_atom": 2.5}]}, "ground_state": {"method": "r²SCAN+rVV10", "program": "dft", "energy_above_hull_meV_per_atom": 58}, "notes_on_the_results": {"notes": ["By their coarse meshes of k-points, the list's energies can be several meV off.", "The polarisation is averaged over about 0.1 eV, and is negative since it favours the minority spin.", "The magnetic order is undecided, since the lowest states are too close to rank with confidence. One of them has opposed spins and no net moment, and the values are for another. DFT often gives a metal weak moments that the real one lacks, so this one's may not be real.", "No state is clearly lower than this one, of those found from nine collinear starts. The list's distances and energies, per Rh, are from rougher runs with fewer k-points, on the structure relaxed from parallel spins. With the full k-points, and relaxed only where that promised a gain, the best other state lies 0.1 meV per Rh lower. That is so slight that parallel spins are shown by convention."]}}